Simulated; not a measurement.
{"formula": "SrTeO4", "space_group": "Pbcn", "property": "Raman spectrum", "method": {"name": "harmonic modes at Γ, from force constants, Born charges and Raman tensors by perturbation theory in r²SCAN, with Placzek's formula for a powder's areas at 532 nm and 300 K, off resonance", "program": "The DFT code, with our own scripts for the modes, their symmetries and their areas", "known_error": "In our tests on 40 insulators, half of 110 measured Raman lines were met within 1.4%, and nine in ten within 7%; the line of largest area was the one that is measured strongest in 8 of 10 crystals (whose spectra we took from memory), and no efficiency was set against a measured one."}, "notes": ["Strongest means of largest area. Widths aren't calculated, and a narrow line may stand taller.", "Only a few kinds of bond are examined in naming a mode's motion, so it may also stretch others.", "The values leave out spin–orbit coupling.", "The remaining notes are on the crystal's structure and ground state.", "The gap in r²SCAN is typically 20 to 30% too narrow, by our tests."], "structure": {"cell": {"a": 5.6, "b": 13.15, "c": 5.03}, "sites": [["Sr", "4c", 0, 0.1664, 0.25], ["Te", "4c", 0, 0.4302, 0.25], ["O", "8d", 0.1874, 0.4577, 0.5724], ["O", "8d", 0.2143, 0.3333, 0.1314]], "relaxed_in": "r²SCAN", "starting_structure": "a measured one from the Crystallography Open Database"}, "values": {"lines_allowed_by_symmetry": 36, "strongest_line_cm-1": 783, "strongest_line_percent_of_area": 35, "strongest_line_efficiency_1e-9_per_cm_per_sr": 190, "total_efficiency_1e-9_per_cm_per_sr": 530, "lines": [{"frequency_cm-1": 45, "symmetry": "B1g", "area_percent_of_strongest": null, "kinetic_energy_and_motion": "Sr 62%, O 25%"}, {"frequency_cm-1": 64, "symmetry": "B3g", "area_percent_of_strongest": 1, "kinetic_energy_and_motion": "Sr 38%, O 34%, Te 28%"}, {"frequency_cm-1": 101, "symmetry": "B3g", "area_percent_of_strongest": 3, "kinetic_energy_and_motion": "Sr 96%"}, {"frequency_cm-1": 119, "symmetry": "B1g", "area_percent_of_strongest": "<1", "kinetic_energy_and_motion": "Sr 48%, Te 37%"}, {"frequency_cm-1": 129, "symmetry": "Ag", "area_percent_of_strongest": 9, "kinetic_energy_and_motion": "Sr 84%"}, {"frequency_cm-1": 139, "symmetry": "B1g", "area_percent_of_strongest": 3, "kinetic_energy_and_motion": "Sr 61%, O 35%"}, {"frequency_cm-1": 155, "symmetry": "B3g", "area_percent_of_strongest": 1, "kinetic_energy_and_motion": "Sr 58%, O 23%, Te 19%"}, {"frequency_cm-1": 156, "symmetry": "B2g", "area_percent_of_strongest": "<1", "kinetic_energy_and_motion": "Sr 86%"}, {"frequency_cm-1": 193, "symmetry": "B3g", "area_percent_of_strongest": "<1", "kinetic_energy_and_motion": "O 56%, Te 44%"}, {"frequency_cm-1": 194, "symmetry": "Ag", "area_percent_of_strongest": 3, "kinetic_energy_and_motion": "O 100%"}, {"frequency_cm-1": 196, "symmetry": "B1g", "area_percent_of_strongest": "<1", "kinetic_energy_and_motion": "Te 41%, O 41%, Sr 18%"}, {"frequency_cm-1": 216, "symmetry": "B2g", "area_percent_of_strongest": 6, "kinetic_energy_and_motion": "O 99%"}, {"frequency_cm-1": 236, "symmetry": "B2g", "area_percent_of_strongest": "<1", "kinetic_energy_and_motion": "Te 71%, O 18%"}, {"frequency_cm-1": 239, "symmetry": "Ag", "area_percent_of_strongest": 33, "kinetic_energy_and_motion": "Te 63%, O 22%, Sr 16%"}, {"frequency_cm-1": 249, "symmetry": "B1g", "area_percent_of_strongest": "<1", "kinetic_energy_and_motion": "O 79%"}, {"frequency_cm-1": 253, "symmetry": "B3g", "area_percent_of_strongest": 10, "kinetic_energy_and_motion": "O 77%, Te 19%"}, {"frequency_cm-1": 289, "symmetry": "B3g", "area_percent_of_strongest": "<1", "kinetic_energy_and_motion": "O 68%, Te 31%"}, {"frequency_cm-1": 289, "symmetry": "B1g", "area_percent_of_strongest": 2, "kinetic_energy_and_motion": "O 66%, Te 32%"}, {"frequency_cm-1": 313, "symmetry": "Ag", "area_percent_of_strongest": 3, "kinetic_energy_and_motion": "O 90%"}, {"frequency_cm-1": 319, "symmetry": "B2g", "area_percent_of_strongest": "<1", "kinetic_energy_and_motion": "O 92%"}, {"frequency_cm-1": 364, "symmetry": "B1g", "area_percent_of_strongest": "<1", "kinetic_energy_and_motion": "O 53%, Te 46%"}, {"frequency_cm-1": 367, "symmetry": "B3g", "area_percent_of_strongest": 1, "kinetic_energy_and_motion": "O 55%, Te 43%"}, {"frequency_cm-1": 421, "symmetry": "Ag", "area_percent_of_strongest": 14, "kinetic_energy_and_motion": "O 95%"}, {"frequency_cm-1": 450, "symmetry": "B2g", "area_percent_of_strongest": 2, "kinetic_energy_and_motion": "O 95%"}, {"frequency_cm-1": 527, "symmetry": "Ag", "area_percent_of_strongest": 4, "kinetic_energy_and_motion": "O 98%; stretches Te–O"}, {"frequency_cm-1": 535, "symmetry": "B2g", "area_percent_of_strongest": "<1", "kinetic_energy_and_motion": "O 97%; stretches Te–O"}, {"frequency_cm-1": 546, "symmetry": "B3g", "area_percent_of_strongest": "<1", "kinetic_energy_and_motion": "O 99%; stretches Te–O"}, {"frequency_cm-1": 549, "symmetry": "B1g", "area_percent_of_strongest": 1, "kinetic_energy_and_motion": "O 99%; stretches Te–O"}, {"frequency_cm-1": 657, "symmetry": "Ag", "area_percent_of_strongest": 63, "kinetic_energy_and_motion": "O 99%; stretches Te–O"}, {"frequency_cm-1": 659, "symmetry": "B2g", "area_percent_of_strongest": 1, "kinetic_energy_and_motion": "O 99%; stretches Te–O"}, {"frequency_cm-1": 680, "symmetry": "B1g", "area_percent_of_strongest": 3, "kinetic_energy_and_motion": "O 97%; stretches Te–O"}, {"frequency_cm-1": 680, "symmetry": "B3g", "area_percent_of_strongest": "<1", "kinetic_energy_and_motion": "O 97%; stretches Te–O"}, {"frequency_cm-1": 718, "symmetry": "B3g", "area_percent_of_strongest": "<1", "kinetic_energy_and_motion": "O 89%; stretches Te–O"}, {"frequency_cm-1": 729, "symmetry": "B1g", "area_percent_of_strongest": 6, "kinetic_energy_and_motion": "O 89%; stretches Te–O"}, {"frequency_cm-1": 783, "symmetry": "Ag", "area_percent_of_strongest": 100, "kinetic_energy_and_motion": "O 91%; stretches Te–O"}, {"frequency_cm-1": 787, "symmetry": "B2g", "area_percent_of_strongest": 7, "kinetic_energy_and_motion": "O 91%; stretches Te–O"}], "optical_modes_by_where_symmetry_allows_them": {"Raman": "8Ag + 10B1g + 8B2g + 10B3g", "infrared": "9B1u + 7B2u + 9B3u", "neither Raman nor infrared": "8Au"}, "mean_electronic_permittivity": 3.12}, "ground_state": {"method": "r²SCAN", "program": "dft", "energy_above_hull_meV_per_atom": 0, "magnetic_order": "none"}, "notes_on_the_results": {"notes": ["Its lines under 50 cm⁻¹ aren't counted among the strongest, in the shares or in the efficiencies. They lie close to the laser's own line, and their areas go nearly as the inverse square of an unsure frequency. As calculated, and in percent of the strongest line above 50 cm⁻¹, the area is 11 at 45 cm⁻¹.", "In the vibration at 783 cm⁻¹, with the largest move of an atom taken as 0.1 Å, the first-order changes of length include −0.01 to +0.11 Å for Te–O (1.85 to 2.02 Å long, and changing most at 1.85) and −0.07 to −0.01 Å for Sr–O (2.50 to 2.57 Å long, and changing most at 2.50).", "For the three strongest lines above 50 cm⁻¹, the sites with at least 15% of the kinetic energy are: O2 (91%) in the Ag line at 783 cm⁻¹; O1 (99%) in the Ag line at 657 cm⁻¹; Te (63%), O2 (17%) and Sr (16%) in the Ag line at 239 cm⁻¹. An element's sites are numbered in the structure's order.", "A separate calculation of its harmonic spectrum, by frozen waves, found no imaginary mode at its own wavevectors."]}, "run_times": {"this_property": ["r²SCAN DFPT Γ-point phonons, permittivity and Born charges with their ground state (24 atoms, 24 k-points, further k-points of its own for the field's response): 5.6 min on 4 vCPUs (Intel Xeon Platinum 8259CL).", "r²SCAN DFPT Raman tensors and χ⁽²⁾ with their ground state (24 atoms, 18 k-points, 40-point k-mesh for the density and further k-points of its own for the field's response): 1.9 min on 16 vCPUs (Intel Xeon).", "Together these used 53 vCPU-minutes."]}}